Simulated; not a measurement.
{"formula": "Cs2Co2PaO6", "space_group": "P2_1/m", "property": "relaxed structure and formation energy", "method": {"name": "r²SCAN+U (U = 2.3 eV on Co)", "program": "dft", "known_error": "On oxides and halides with a U in our tests, it missed measured formation enthalpies by 0.03 eV per atom and volumes by 1% on average."}, "notes": ["DFT took every step of the relaxation. No distortion of lower symmetry was looked for, except any that an order of spins or orbitals brings, so the crystal may be unstable against one.", "The values with spin–orbit coupling rest on a further run, with no atom moved and the spins started along c. All the others leave it out. With Pa to Cm we haven't tested the coupling's effect on the formation energy against measurement, and it can differ much between functionals and between programs.", "The hull is built from a list of measured and predicted phases of these elements, in the same method. Most of those were relaxed by a learned potential and then loosely by DFT, which in a few left the potential's cell as it was.", "The energies of the metals with a U, and of O₂, F₂ and Cl₂, each have a shift that is fitted to measured formation enthalpies.", "A label such as Cs1 counts that element's sites, in the structure's order.", "The formation energy is relative to bcc Cs, Co's fitted energy, tetragonal Pa and O₂'s fitted energy.", "Our list of phases has no other structure of this formula, so none was compared.", "Few compounds of Pa have been made, so a missing competing phase is likelier than usual.", "Protactinium has no stable isotope, so this crystal is radioactive.", "In our tests on oxides, the gap in r²SCAN with a U missed measured ones by 0.5 eV on average, and was about as often too wide as too narrow.", "r²SCAN+U can choose the wrong magnetic order, or give one to a crystal that really has none.", "With a U, an order of the d orbitals can distort a crystal far more than it really does."], "caution": "Some of these results are doubtful; see the notes after them.", "structure": {"cell": {"a": 7.311, "b": 6.125, "c": 9.542, "beta": 101.76}, "sites": [["Cs", "2e", 0.171, 0.25, 0.0354], ["Cs", "2e", 0.3208, 0.25, 0.4598], ["Co", "2e", 0.5595, 0.25, 0.8444], ["Co", "2e", 0.9393, 0.25, 0.6466], ["Pa", "2e", 0.7533, 0.25, 0.2511], ["O", "2e", 0.719, 0.25, 0.0107], ["O", "2e", 0.766, 0.25, 0.4781], ["O", "4f", 0.0437, 0.5029, 0.7415], ["O", "4f", 0.4761, 0.5013, 0.7649]], "relaxed_in": "r²SCAN+U (U = 2.3 eV on Co)", "before_relaxation": {"source": "a calculated one from the Alexandria database", "space_group": "R-3m", "cell": {"a": 6.206, "c": 17.305}, "sites": [["Cs", "6c", 0, 0, 0.227], ["Co", "6c", 0, 0, 0.432], ["Pa", "3a", 0, 0, 0], ["O", "18h", 0.166, 0.834, 0.5934]]}}, "values": {"formation_energy_eV_per_atom": -2.198, "energy_above_hull_meV_per_atom": 79, "band_gap_eV": 1.49, "gap_is_direct": false, "least_direct_gap_eV": 1.79, "density_g_per_cm3": 5.64, "volume_Å3_per_atom": 19.01, "magnetic_order": "ferrimagnetic", "kind_of_order_is_decided_in_this_method": true, "net_moment_μB_per_formula_unit": 1.0, "formation_energy_with_spin_orbit_eV_per_atom": -2.209, "band_gap_with_spin_orbit_eV": 1.45, "dimensions_of_bonding": 3, "is_polar": false, "nearest_neighbours_Å": {"Co–O": 1.77, "Pa–O": 2.11, "Cs–O": 3.17}, "neighbours": {"Cs1 and Cs2": "9 O at 3.17 to 3.32 Å [more O from 3.99 Å]", "Co1": "3 O at 1.77 Å [CoO₃ trigonal plane]", "Co2": "3 O (1 at 1.83 and 2 at 1.88 Å) [CoO₃ trigonal plane]", "Pa": "6 O at 2.11 to 2.26 Å [PaO₆ octahedron, angles 85 to 95°]", "O1, O2, O3 and O4": "1 Co at 1.77 to 1.88 Å, 1 Pa at 2.11 to 2.26 Å and 3 Cs at 3.17 to 3.32 Å"}, "shortest_distances_of_other_pairs_Å": {"Cs–Co": 3.6, "Co–Co": 3.66, "Co–Pa": 3.74, "Cs–Cs": 3.92}, "lowest_mixture_of_other_formulas": [{"formula": "CsPaO3", "space_group": "Fd-3m", "share_of_atoms": 0.455, "formation_energy_eV_per_atom": -3.392, "structure_is_from": "our own calculations"}, {"formula": "CsCoO2", "space_group": "P2_1/c", "share_of_atoms": 0.364, "formation_energy_eV_per_atom": -1.405, "structure_is_from": "the Materials Project"}, {"formula": "CoO", "space_group": "P6_3mc", "share_of_atoms": 0.182, "formation_energy_eV_per_atom": -1.233, "structure_is_from": "the Materials Project"}], "energy_above_that_mixture_meV_per_atom": 79}, "notes_on_the_results": {"notes": ["The crystal's relaxation began in space group R-3m with 11 atoms in the primitive cell, and didn't keep that symmetry.", "Through its 3 O, each Co shares corners with 3 Pa. Through its 6 O, Pa shares corners with 6 Co. That count leaves out Cs.", "Started from a learned potential's guess instead, DFT relaxes the crystal into another form, which isn't clearly lower.", "The CoO in the mixture lies 4 meV per atom below its usual form, which is in space group Fm-3m (COD 1533087).", "Occupations of the d shells' natural orbitals, out of 1 for each spin, with U = 2.3 eV on Co: Co1, majority 1.00 × 2, 0.99 × 2, 0.97 and minority 0.95, 0.37, 0.36, 0.18 × 2; Co2, majority 1.00 × 2, 0.99 × 2, 0.96 and minority 0.99, 0.92, 0.20, 0.13, 0.06.", "The electrons with a U may settle in several states, and this is the lowest that a search found in this cell. The orbitals with a U have less symmetry than the starting structure, and the atoms were free to follow.", "The band gap runs from the top of the valence bands at the zone-boundary point k = (0.5, 0, −0.5) in the majority spin to the bottom of the conduction bands at a point near k = (0.04, 0.46, −0.06) in the other. The least direct gap within one spin lies at a point near k = (0.02, 0.41, 0.48). Here k is in the reciprocal axes of the conventional cell."]}, "run_times": {"relaxation_and_ground_state": ["The learned potential PET-OMat, first guess at the structure, which DFT may not use (11 atoms): 7 s on 4 vCPUs (AMD EPYC).", "r²SCAN+U single point, 48 runs: from 10 s (11 atoms, 36 k-points, light settings) to 12 min (22 atoms, 18 k-points, spin-polarised, light settings) on 4 vCPUs, summing to 81 min.", "r²SCAN+U single point, 19 runs (spin-polarised, light settings): from 14 s (22 atoms, 16 k-points) to 4.9 min (22 atoms, 50 k-points) on 16 vCPUs, summing to 33 min.", "r²SCAN+U search for the lowest filling of the orbitals, 6 runs (spin-polarised, light settings): from 15 s to 3.9 min (both of those: 11 atoms, 16 k-points) on 4 vCPUs, summing to 9.9 min.", "r²SCAN+U relaxation, 24 runs (spin-polarised): from 47 s (11 atoms, 180 k-points, 2 steps) to 81 min (22 atoms, 60 k-points, 24 steps) on 16 vCPUs, summing to 5.0 h.", "r²SCAN+U relaxation (11 atoms, 50 k-points, spin-polarised, 7 steps): 3.4 min on 4 vCPUs (Intel Xeon).", "r²SCAN+U relaxation, with its SCF unconverged, 4 runs (spin-polarised): from 3.1 min (11 atoms, 5×5×5 k-mesh) to 5.0 min (22 atoms, 60 k-points) on 16 vCPUs, summing to 16 min.", "r²SCAN+U single point with band energies, 4 runs (22 atoms, spin-polarised): from 56 s (18 k-points, bands at 22 k-points) to 2.7 min (90 k-points, bands at 36 k-points) on 16 vCPUs, summing to 7.7 min.", "r²SCAN+U+SOC single point with band energies (22 atoms, 18 k-points, bands at 22 k-points): 6.8 min on 16 vCPUs (Intel Xeon).", "Together these used 103 vCPU-hours."]}}